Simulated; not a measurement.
{"formula": "Rb3Nb2AsSe11", "space_group": "Cc", "property": "the band gap in LAK, TASK, mTASK or HLE17, semilocal stand-ins for a hybrid", "method": {"name": "a meta-GGA made for gaps, starting from the crystal as relaxed in r²SCAN+rVV10", "program": "VASP 6.6.1", "settings": {"functional": "LAK"}, "run_in": "LAK", "in_general": "Each meta-GGA is self-consistent on the ground state's structure and magnetic order, without spin–orbit coupling. Against measured gaps, our mean signed errors for s–p semiconductors and for insulators over 4.5 eV were: TASK +0.1 and −0.5 eV, mTASK +0.4 and +0.5, LAK −0.2 and −2.4, HLE17 −0.3 and −1.7, and r²SCAN −0.6 and −2.5. All were low for oxides with empty d shells, and TASK averaged −0.7 in oxides and fluorides. VASP gives the levels, and our own scripts find the band edges. Any check in GPAW calls Libxc through a wrapper of our own for LAK and HLE17, and makes some of its PAW files afresh."}, "structure": {"cell": {"a": 15.099, "b": 13.216, "c": 10.045, "beta": 99.97}, "sites": [["Rb", "4a", 0, 0.0676, 0], ["Rb", "4a", 0.1114, 0.4211, 0.7562], ["Rb", "4a", 0.2482, 0.0783, 0.6703], ["Nb", "4a", 0.1993, 0.2283, 0.2735], ["Nb", "4a", 0.3822, 0.2957, 0.0871], ["As", "4a", 0.4641, 0.1577, 0.8219], ["Se", "4a", 0.0334, 0.168, 0.6738], ["Se", "4a", 0.0882, 0.3101, 0.0775], ["Se", "4a", 0.1176, 0.343, 0.4311], ["Se", "4a", 0.1298, 0.0792, 0.3315], ["Se", "4a", 0.2028, 0.2056, 0.0145], ["Se", "4a", 0.296, 0.4635, 0.0263], ["Se", "4a", 0.3052, 0.4059, 0.2493], ["Se", "4a", 0.3307, 0.2514, 0.4792], ["Se", "4a", 0.3679, 0.1613, 0.2927], ["Se", "4a", 0.3948, 0.3198, 0.8294], ["Se", "4a", 0.3943, 0.1, 0.0102]], "relaxed_in": "r²SCAN+rVV10", "starting_structure": "a measured one from the Crystallography Open Database"}, "values": {"band_gap_in_LAK_in_eV": 1.6, "excess_of_the_least_direct_gap_over_the_band_gap_in_LAK_in_eV": 0.08}, "notes_on_the_results": {"notes": ["Band gap in LAK, by VASP, on the structure that r²SCAN+rVV10 gave: 1.60 eV, indirect, from Γ to a point near k = (0.88, 0.06, −0.54). The least direct gap is 1.68 eV, at a point near k = (0.67, 0, 0.42). Here k is in the reciprocal axes of the conventional cell.", "Band gap in r²SCAN+rVV10 itself, by our DFT code in the ground state: 1.43 eV, indirect, from Γ to a point near k = (0.88, 0.06, −0.54)."]}, "run_times": {"this_calculation": ["VASP, LAK ground state and band-edge search (34 atoms, 12 k-points): 59 min on 16 vCPUs (Intel Xeon)."]}}